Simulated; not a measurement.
{"title": "Al (second layer) + Si (top layer) → Al (top layer) + Si (second layer), on Si(001)-2×1, strained by +3.0% in its plane", "sort": "direct exchange between the top two layers", "process": "epitaxy on Si from the vapour, or its doping, pretreatment or contamination", "equation": "Al (second layer) + Si (top layer) → Al (top layer) + Si (second layer)", "surface": "Si(001)-2×1, strained by +3.0% in its plane: rows of dimers, eight to a cell. It is clean.", "series": [{"series": "direct exchange between the top two layers, as the dopant changes (crystal: Si; face: (001)-2×1; cover: none; strain: strained by +3.0% in its plane)", "what_changes": "the dopant", "here": "Al"}, {"series": "direct exchange between the top two layers, as the strain changes (dopant: Al; crystal: Si; face: (001)-2×1; cover: none)", "what_changes": "the strain", "here": "strained by +3.0% in its plane"}], "method": {"slab": "The slab has 7 atomic layers, and was built, before its strain, at the bulk's r²SCAN+rVV10 lattice constants. Its lowest two layers are held, as is the underside's ending of H. The top's reconstruction and cover were chosen, and weren't tested against others. For this record DFT relaxed all but the 64 held atoms of the slab's 144 (AlSi₁₁₁H₃₂), in a periodic cell of 15.84 by 15.84 Å at 90° (2.51 nm²) that is 22.5 Å high.", "dft": "Plane-wave PAW DFT in our DFT code, with a cutoff of 510 eV (around which the plane waves fade out), the single k-point (0.25, 0.25), Gaussian smearing of 0.02 eV and a dipole correction. Structures were converged on r²SCAN+rVV10's own forces, to 0.03 eV/Å unless a doubt says otherwise, by our optimiser, in which a learned potential only chooses the next point. Each energy is then a single point with a search for lower electronic states, magnetic ones included. The values in HSE06-D3(BJ), rev-vdW-DF2 and RPBE are such single points on r²SCAN+rVV10's structures, and not those methods' own minima or saddles. RPBE has no dispersion term, so can put a state that dispersion binds, as it does a large adsorbed molecule, far too high.", "search": "Paths were searched with the potential PET-MAD (PET-MAD-S 1.6, learned from r²SCAN without spin), with D3(BJ) added. It relaxed 32 chains of images to 2 given ends, and found 32 paths, repeats included. 7 of the lowest paths were then tried in DFT. The record gives one that runs downhill from the gas if there is one, and otherwise the lowest, preferring those without side reactions. Each saddle has a negative curvature in DFT, and was followed down on both sides. A lower path, or another reaction altogether, may exist.", "zero_point_terms": "They are harmonic, from the vibrations of 7 atoms at and around the reacting bonds, with all the others held. Each is for r²SCAN+rVV10's own states, and needn't suit a method whose value is between others."}, "known_errors": ["This sort of step hasn't been checked against measurements. Where 17 of our saddles' energies from the gas were set against experiments, mostly for small molecules on silicon and metals, r²SCAN+rVV10 was off by 0.38 eV on average (70% of their mean size), and too low in 16. On the same structures the error was 0.30 eV (55%) in rev-vdW-DF2, 0.28 eV (51%) in RPBE.", "In 94 random steps of this kind, a second search with two to four times the tries found a path more than 0.1 eV lower, or one with no barrier, in 6, where barriers averaged 1.0 eV. Six slower ones hadn't ended, and neither search can find a mechanism that wasn't among its routes.", "On our structures, mostly of non-metals, VASP's single points repeated 133 of r²SCAN+rVV10's barriers to 0.008 eV on average (1% of their mean size), and 159 reaction energies to 0.012 eV (1%). A finer k-mesh moved such values by under 0.01 eV on average (under 1%), and by 0.17 eV at most.", "Energies are electronic ones, extrapolated to no smearing, with no zero-point, thermal or entropy terms and no spin–orbit coupling. They hold for this slab and coverage, and the slab's size wasn't varied for this case."], "doubts": ["Some of these results are doubtful; see the notes after them."], "reacting_bonds": {"site_and_mechanism": "the two bonded atoms swap places directly, with no adatom or vacancy to help"}, "outcome": "4 saddles were found on the path.", "values": [{"quantity": "barrier", "definition": "The energy of saddle 4 less that of intermediate 1. It's the path's largest rise from a minimum to a later saddle.", "eV": {"r²SCAN+rVV10": 1.86, "HSE06-D3(BJ)": 1.89, "rev-vdW-DF2": 1.55, "RPBE": 1.57}, "agreement": "The slab's 3 methods with dispersion span 0.34 eV, or 18% of r²SCAN+rVV10's value.", "zero_point_term_to_add_eV": {"r²SCAN+rVV10": -0.04}}, {"quantity": "reverse barrier", "definition": "The energy of saddle 4 less that of the path's end. It's the largest such rise on the way back from the path's end. In RPBE, another of the path's saddles or minima gives a larger value, which is the one given.", "eV": {"r²SCAN+rVV10": 2.35, "HSE06-D3(BJ)": 2.34, "rev-vdW-DF2": 1.86, "RPBE": 1.9}, "agreement": "The slab's 3 methods with dispersion span 0.49 eV, or 21% of r²SCAN+rVV10's value.", "zero_point_term_to_add_eV": {"r²SCAN+rVV10": -0.06}}, {"quantity": "reaction energy", "definition": "The energy of the path's end less that of the surface before the step. It's negative where the step releases energy. The product is the minimum in which this path ends, and may not be the lowest.", "eV": {"r²SCAN+rVV10": -0.53, "HSE06-D3(BJ)": -0.51, "rev-vdW-DF2": -0.47, "RPBE": -0.45}, "agreement": "The slab's 3 methods with dispersion agree on the sign, and span 0.06 eV, or 11% of r²SCAN+rVV10's value. RPBE, without dispersion, has the same sign as r²SCAN+rVV10.", "zero_point_term_to_add_eV": {"r²SCAN+rVV10": 0.01}}], "rate_constants": {"about": "log₁₀ of rates in s⁻¹ over one saddle at one site, by harmonic transition-state theory. Each takes its method's energies, and r²SCAN+rVV10's quantum vibrations of the atoms that the zero-point terms cover, with those under 50 cm⁻¹ raised to that. The spread is that of the methods with dispersion. It isn't the whole error, since tunnelling, other paths, anharmonic motion and the other atoms' entropy are left out. None is given where a barrier is too low for the theory, or from a molecule that the method binds by under 3kT. They haven't been checked against measurements, and aren't rates of growth or etching.", "tables": [{"of": "From intermediate 1 over saddle 4.", "rates": [{"celsius": 400, "log10_per_second": {"r²SCAN+rVV10": -0.2, "HSE06-D3(BJ)": -0.4, "rev-vdW-DF2": 2.1, "RPBE": 1.9}, "spread_in_decades": 2.5}, {"celsius": 600, "log10_per_second": {"r²SCAN+rVV10": 2.9, "HSE06-D3(BJ)": 2.8, "rev-vdW-DF2": 4.7, "RPBE": 4.6}, "spread_in_decades": 1.9}, {"celsius": 800, "log10_per_second": {"r²SCAN+rVV10": 4.9, "HSE06-D3(BJ)": 4.8, "rev-vdW-DF2": 6.4, "RPBE": 6.3}, "spread_in_decades": 1.6}, {"celsius": 1000, "log10_per_second": {"r²SCAN+rVV10": 6.3, "HSE06-D3(BJ)": 6.2, "rev-vdW-DF2": 7.5, "RPBE": 7.4}, "spread_in_decades": 1.3}]}, {"of": "Backwards from the path's end over saddle 4.", "rates": [{"celsius": 400, "log10_per_second": {"r²SCAN+rVV10": -3.5, "HSE06-D3(BJ)": -3.4, "rev-vdW-DF2": 0.1, "RPBE": -0.1}, "spread_in_decades": 3.6}, {"celsius": 600, "log10_per_second": {"r²SCAN+rVV10": 0.5, "HSE06-D3(BJ)": 0.6, "rev-vdW-DF2": 3.3, "RPBE": 3.2}, "spread_in_decades": 2.8}, {"celsius": 800, "log10_per_second": {"r²SCAN+rVV10": 3.0, "HSE06-D3(BJ)": 3.1, "rev-vdW-DF2": 5.3, "RPBE": 5.2}, "spread_in_decades": 2.3}, {"celsius": 1000, "log10_per_second": {"r²SCAN+rVV10": 4.7, "HSE06-D3(BJ)": 4.8, "rev-vdW-DF2": 6.7, "RPBE": 6.6}, "spread_in_decades": 2.0}]}]}, "notes": ["Where two minima follow each other on the path, the saddle between them wasn't located. They can differ in conformation or in bonding.", "HSE06-D3(BJ)'s values are less sure, since the program warned of the surface before the step, saddle 1, intermediate 1, saddle 2, saddle 3, saddle 4, intermediate 5 and the path's end (dispersion reference change, gap may close).", "rev-vdW-DF2's values are less sure, since the program warned of the surface before the step, saddle 3 and saddle 4 (unconfirmed state, changed order).", "In rev-vdW-DF2 the atoms' moments differ much from r²SCAN+rVV10's in saddle 3.", "RPBE's values are less sure, since the program warned of saddle 3 (unconfirmed state)."], "states": {"about": "All of these are r²SCAN+rVV10's, unless a key names another method. An atom's number is its place in the cell, and a bonded neighbour is any atom within about 1.3 times the sum of the covalent radii, which at a saddle can be a mere contact. Energies count from the surface before the step, with any arriving gas far away. An imaginary wavenumber is from DFT's curvature along a direction that the optimiser's model gave, so its size is a lower limit. Bader's charges are left out where their basins were doubtful, and on a slab with covalent bonds between like atoms, where their signs can mislead. Löwdin's are on another scale, and are too positive by the electrons that their orbitals miss, as their mean shows. Atoms' moments are Hirshfeld's. A slab's gap and edges are those of the whole thin slab at its k-points, surface states and underside included, so they aren't the material's own. Those points omit Γ, so they can overstate even the slab's gap, and serve only to compare states. The dipole is the whole cell's, and is positive where its positive end is on top.", "in_order": [{"state": "the surface before the step", "is": "a minimum", "energy_eV": 0.0, "bonded_neighbours_Å": {"Si7": "Si8 2.30, Si19 2.38, Al23 2.43", "Al23": "Si11 2.40, Si7 2.43, Si38 2.48, Si39 2.64"}, "loewdin_charges_e": {"Si7": -0.15, "Al23": 0.12, "mean of all atoms": 0.04}, "moments_muB": {"cell": 1.0, "Si12": 0.48, "Si15": 0.46, "Si13": -0.43, "Si16": -0.42}, "gap_eV": {"r²SCAN+rVV10": 0.42, "HSE06-D3(BJ)": 0.66}, "band_edges_from_the_vacuum_eV": {"r²SCAN+rVV10": {"highest_filled": -5.04, "lowest_empty": -4.62}, "HSE06-D3(BJ)": {"highest_filled": -5.13, "lowest_empty": -4.47}}, "dipole_e_Å": -0.15}, {"state": "the path's start", "is": "a minimum", "energy_eV": 0.0}, {"state": "saddle 1", "is": "a saddle", "energy_eV": 0.02, "imaginary_wavenumber_per_cm": 122, "bonded_neighbours_Å": {"Si7": "Si8 2.31, Si19 2.38, Al23 2.43", "Al23": "Si11 2.39, Si7 2.43, Si38 2.48, Si39 2.64"}, "loewdin_charges_e": {"Si7": -0.15, "Al23": 0.12, "mean of all atoms": 0.04}, "moments_muB": {"cell": 1.0, "Si12": 0.49, "Si13": -0.43, "Si14": 0.34, "Si15": 0.32}, "gap_eV": {"r²SCAN+rVV10": 0.37, "HSE06-D3(BJ)": 0.63}, "dipole_e_Å": -0.16}, {"state": "intermediate 1", "is": "a minimum", "energy_eV": -0.03, "bonded_neighbours_Å": {"Si7": "Si8 2.30, Si19 2.37, Al23 2.43", "Al23": "Si11 2.40, Si7 2.43, Si38 2.48, Si39 2.63"}, "loewdin_charges_e": {"Si7": -0.14, "Al23": 0.12, "mean of all atoms": 0.04}, "moments_muB": {"cell": 1.0, "Si12": 0.48, "Si13": -0.43, "Si14": 0.34}, "gap_eV": {"r²SCAN+rVV10": 0.4, "HSE06-D3(BJ)": 0.66}, "dipole_e_Å": -0.19}, {"state": "intermediate 2", "is": "a minimum", "energy_eV": 0.02}, {"state": "saddle 2", "is": "a saddle", "energy_eV": 1.59, "imaginary_wavenumber_per_cm": 84, "bonded_neighbours_Å": {"Si7": "Al23 2.36, Si8 2.36, Si11 2.55, Si24 2.59, Si39 2.61", "Al23": "Si7 2.36, Si38 2.51, Si19 2.70, Si39 2.80, Si11 2.84"}, "loewdin_charges_e": {"Si7": 0.18, "Al23": 0.21, "mean of all atoms": 0.04}, "moments_muB": {"cell": 1.0, "Si13": -0.43, "Si4": 0.4, "Si14": 0.33}, "gap_eV": {"r²SCAN+rVV10": 0.25, "HSE06-D3(BJ)": 0.51}, "dipole_e_Å": -0.13, "other_bonds_since_the_reactants": "Si7–Si11, Si7–Si24, Si7–Si39 and Si19–Al23 formed, and Si7–Si19 parted"}, {"state": "intermediate 3", "is": "a minimum", "energy_eV": 1.05, "other_bonds_since_the_reactants": "Si7–Si11, Si7–Si39 and Si19–Al23 formed, and Si7–Si19, Si11–Al23 and Al23–Si39 parted"}, {"state": "saddle 3", "is": "a saddle", "energy_eV": 1.2, "imaginary_wavenumber_per_cm": 96, "bonded_neighbours_Å": {"Si7": "Al23 2.32, Si11 2.36, Si39 2.44, Si8 2.44", "Al23": "Si7 2.32, Si38 2.48, Si19 2.50"}, "loewdin_charges_e": {"Si7": 0.0, "Al23": 0.3, "mean of all atoms": 0.04}, "moments_muB": {"cell": 1.0, "Si8": 0.49, "Si13": -0.43, "Si3": 0.4, "Si4": -0.37}, "gap_eV": {"r²SCAN+rVV10": 0.38, "HSE06-D3(BJ)": 0.63}, "dipole_e_Å": -0.1, "other_bonds_since_the_reactants": "Si7–Si11, Si7–Si39 and Si19–Al23 formed, and Si7–Si19, Si11–Al23 and Al23–Si39 parted"}, {"state": "intermediate 4", "is": "a minimum", "energy_eV": 1.14, "other_bonds_since_the_reactants": "Si7–Si11, Si7–Si39 and Si19–Al23 formed, and Si7–Si19, Si11–Al23 and Al23–Si39 parted"}, {"state": "saddle 4", "is": "a saddle", "energy_eV": 1.82, "imaginary_wavenumber_per_cm": 165, "bonded_neighbours_Å": {"Si7": "Al23 2.31, Si11 2.34, Si39 2.37", "Al23": "Si7 2.31, Si19 2.43, Si38 2.69"}, "loewdin_charges_e": {"Si7": 0.09, "Al23": 0.35, "mean of all atoms": 0.04}, "moments_muB": {"cell": 1.0, "Si13": -0.42, "Si14": 0.32, "Si15": 0.2, "Si12": 0.16}, "gap_eV": {"r²SCAN+rVV10": 0.15, "HSE06-D3(BJ)": 0.28}, "dipole_e_Å": -0.21, "other_bonds_since_the_reactants": "Si7–Si11, Si7–Si39 and Si19–Al23 formed, and Si7–Si8, Si7–Si19, Si11–Al23 and Al23–Si39 parted"}, {"state": "intermediate 5", "is": "a minimum", "energy_eV": -0.39, "bonded_neighbours_Å": {"Si7": "Si11 2.36, Si38 2.41, Si39 2.41, Al23 2.42", "Al23": "Si19 2.42, Si7 2.42, Si8 2.47"}, "loewdin_charges_e": {"Si7": -0.05, "Al23": 0.31, "mean of all atoms": 0.04}, "moments_muB": {"cell": 1.0, "Si8": 0.55, "Si13": -0.43, "Si14": 0.33, "Si11": 0.19}, "gap_eV": {"r²SCAN+rVV10": 0.41, "HSE06-D3(BJ)": 0.65}, "dipole_e_Å": -0.12, "other_bonds_since_the_reactants": "Si7–Si11, Si7–Si38, Si7–Si39, Si8–Al23 and Si19–Al23 formed, and Si7–Si8, Si7–Si19, Si11–Al23, Al23–Si38 and Al23–Si39 parted"}, {"state": "the path's end", "is": "a minimum", "energy_eV": -0.53, "bonded_neighbours_Å": {"Si7": "Si11 2.32, Si38 2.40, Si39 2.45, Al23 2.42", "Al23": "Si7 2.42, Si19 2.42, Si8 2.43"}, "loewdin_charges_e": {"Si7": -0.1, "Al23": 0.3, "mean of all atoms": 0.04}, "moments_muB": {"cell": 1.0, "Si8": 0.55, "Si15": 0.45, "Si13": -0.43, "Si16": -0.42}, "gap_eV": {"r²SCAN+rVV10": 0.35, "HSE06-D3(BJ)": 0.62}, "dipole_e_Å": -0.12, "other_bonds_since_the_reactants": "Si7–Si11, Si7–Si38, Si7–Si39, Si8–Al23 and Si19–Al23 formed, and Si7–Si8, Si7–Si19, Si11–Al23, Al23–Si38 and Al23–Si39 parted"}]}, "structures": {"about": "Positions in Å of the reacting groups and the atoms that hold them, with the vacuum along +z. The slab is periodic in its plane, so two bonded atoms may be printed a cell apart. The minima and saddles are r²SCAN+rVV10's.", "the path's start": "Si7 8.68 3.74 15.12; Si8 10.86 3.92 14.39; Si11 8.84 7.76 14.42; Si19 8.06 1.99 13.64; Al23 7.86 5.65 13.86; Si24 11.85 5.94 13.65; Si38 5.86 5.90 12.42; Si39 9.91 6.07 12.25", "saddle 1": "Si7 8.68 3.75 15.14; Si8 10.85 3.92 14.38; Si11 8.86 7.74 14.41; Si19 8.06 2.00 13.65; Al23 7.86 5.64 13.86; Si24 11.86 5.93 13.65; Si38 5.86 5.90 12.41; Si39 9.91 6.07 12.25", "saddle 2": "Si7 9.89 5.24 14.78; Si8 11.93 4.13 15.19; Si11 8.91 7.49 14.13; Si19 7.87 2.21 13.55; Al23 7.84 4.91 13.67; Si24 12.08 5.88 13.55; Si38 5.88 5.83 12.39; Si39 10.02 5.97 12.27", "saddle 3": "Si7 9.27 5.66 14.61; Si8 11.31 4.35 14.87; Si11 9.23 7.97 15.11; Si19 7.83 2.06 13.50; Al23 7.41 4.51 13.83; Si24 12.13 6.08 13.57; Si38 5.83 5.78 12.39; Si39 10.07 5.93 12.32", "saddle 4": "Si7 8.60 6.19 14.10; Si8 10.87 4.23 14.65; Si11 8.89 8.18 15.29; Si19 7.86 1.84 13.54; Al23 7.44 4.20 13.95; Si24 11.98 6.02 13.62; Si38 5.92 5.84 12.44; Si39 9.98 5.93 12.20", "the path's end": "Si7 7.95 5.99 13.64; Si8 11.36 3.96 14.77; Si11 9.01 7.95 14.29; Si19 7.95 1.93 13.64; Al23 8.94 3.96 14.51; Si24 11.81 5.97 13.63; Si38 5.91 5.97 12.38; Si39 9.92 5.91 12.18"}, "notes_on_the_results": {"doubts": ["In at least one state a bare dimer is flat, with opposed spins, where the clean face's are buckled. ", "The program warned of the electronic state or energy of intermediate 3 (unconfirmed state).", "The program warned of the electronic state or energy of saddle 3 (changed order, unconfirmed state).", "The program warned of the electronic state or energy of intermediate 4 (unconfirmed state)."]}, "run_times": ["r²SCAN+rVV10 relaxation in our DFT code, with the learned potential PET-MAD choosing the steps, 6 runs (144 atoms): 211 to 2,072 s each on 16 vCPUs (AMD EPYC).", "r²SCAN+rVV10 single point in our DFT code, with a search for lower electronic states, 17 runs (144 atoms): 283 to 1,978 s each on 16 vCPUs (AMD EPYC, Intel Xeon, Intel Xeon 6975P-C).", "search for the step's paths with the learned potential PET-MAD and D3(BJ) (144 atoms): 4,437 s on 16 vCPUs (AMD EPYC).", "r²SCAN+rVV10 search for saddles and their ends in our DFT code, with the learned potential PET-MAD choosing the steps (144 atoms): 16,837 s on 16 vCPUs (AMD EPYC).", "rev-vdW-DF2 single point in our DFT code, with a search for lower electronic states (144 atoms): 583 s on 16 vCPUs (Intel Xeon).", "RPBE single point in our DFT code, with a search for lower electronic states (144 atoms): 147 s on 16 vCPUs (AMD EPYC).", "HSE06-D3(BJ) single point in our DFT code, with a search for lower electronic states (144 atoms): 24 s on one H100.", "rev-vdW-DF2 single points on 7 structures in our DFT code, with a search for lower electronic states (144 atoms): 3,711 s on 16 vCPUs (Intel Xeon).", "RPBE single points on 7 structures in our DFT code, with a search for lower electronic states (144 atoms): 1,872 s on 16 vCPUs (Intel Xeon).", "HSE06-D3(BJ) single points on 7 structures in our DFT code, with a search for lower electronic states (144 atoms): 192 s on one H100.", "r²SCAN+rVV10 force constants by finite differences in our DFT code, 8 runs (144 atoms): 1,643 to 7,529 s each on 16 vCPUs (AMD EPYC, Intel Xeon)."]}